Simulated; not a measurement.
{"material": "amorphous Sb₂₉Ge₂₃S₂₄Se₂₄", "nominal_atomic_percent": {"Ge": 23.0, "S": 24.0, "Sb": 29.0, "Se": 24.0}, "how_its_cells_were_made": "A learned potential (a NEP) cooled 6 melts of about 100 atoms (starting temperature 1200 K) at 0.7 K/ps, under 0.3 GPa, and another, PET-MAD, annealed them. VASP, in r²SCAN+rVV10 without spin, then relaxed each glass's atoms and volume at 0 K. The melts were cooled under a load, which was chosen to bring six trial glasses near their measured densities. So fast a quench leaves more disorder than a real glass has, and the composition may really crystallise or unmix.", "cell": "Number 4 of 6. One cell's values scatter about the glass's.", "atoms_in_the_cell": {"Ge": 24, "S": 25, "Sb": 30, "Se": 25}, "structure": {"method": "A learned potential's quench, last relaxed in r²SCAN+rVV10 by our DFT code.", "cubic_cell_side_angstrom": 14.429, "positions_angstrom": {"Ge": [[7.06, 9.02, 3.77], [5.69, 8.65, 9.95], [5.67, 1.78, 4.19], [8.84, 7.97, 11.52], [11.17, 1.96, 8.39], [3.07, 13.81, 7.91], [12.33, 10.17, 6.03], [9.22, 2.44, 5.17], [9.39, 7.43, 1.85], [12.42, 6.85, 0.31], [12.76, 1.13, 4.45], [2.19, 2.49, 5.23], [3.38, 11.63, 3.82], [11.41, 0.98, 11.5], [12.57, 9.14, 2.74], [1.77, 0.07, 5.84], [4.07, 11.12, 12.25], [0.93, 4.1, 6.63], [7.63, 5.77, 11.97], [3.35, 3.24, 2.11], [3.96, 10.07, 5.67], [2.08, 7.51, 7.28], [3.84, 8.35, 2.27], [4.59, 11.94, 8.71]], "S": [[13.69, 7.3, 2.11], [5.53, 10.59, 7.12], [10.3, 4.37, 4.88], [7.46, 6.91, 2.82], [13.77, 10.07, 4.33], [8.06, 13.09, 7.6], [12.53, 10.56, 1.02], [2.28, 9.98, 2.74], [0.65, 7.26, 8.97], [13.87, 5.68, 13.53], [4.55, 1.34, 2.26], [9.84, 0.6, 9.9], [9.14, 8.73, 0.1], [4.42, 4.84, 3.23], [1.6, 12.97, 4.19], [5.08, 3.34, 11.2], [2.01, 9.64, 6.69], [6.39, 9.87, 12.12], [3.32, 10.68, 10.07], [8.04, 2.24, 7.03], [13.16, 4.08, 6.8], [1.6, 3.71, 8.73], [1.37, 2.9, 3.15], [5.76, 14.3, 5.31], [1.52, 14.1, 9.46]], "Sb": [[9.03, 9.35, 7.41], [10.67, 3.21, 12.88], [12.68, 9.53, 9.31], [1.5, 12.47, 13.46], [0.87, 14.41, 1.1], [12.95, 13.57, 2.64], [11.88, 13.18, 13.03], [2.3, 5.72, 9.98], [7.86, 3.55, 10.49], [12.65, 3.94, 4.4], [12.52, 2.8, 0.61], [11.5, 9.08, 13.48], [8.04, 4.61, 7.84], [5.46, 2.88, 13.55], [12.6, 4.91, 11.51], [10.09, 10.74, 9.72], [9.09, 12.24, 12.94], [10.98, 0.38, 1.02], [6.71, 0.33, 10.71], [0.86, 9.89, 0.11], [7.13, 12.15, 9.66], [5.46, 8.11, 13.59], [3.03, 1.42, 10.55], [5.2, 12.41, 2.02], [4.54, 3.8, 5.45], [14.03, 11.85, 11.32], [8.14, 0.01, 1.76], [11.56, 7.9, 7.18], [7.24, 12.78, 4.01], [10.54, 12.91, 7.88]], "Se": [[14.15, 9.38, 12.21], [13.08, 1.75, 10.01], [8.89, 12.0, 1.13], [4.47, 14.11, 11.92], [4.07, 6.65, 8.27], [5.33, 6.57, 11.44], [5.82, 9.9, 1.61], [3.1, 3.84, 14.29], [4.49, 1.29, 8.36], [14.31, 1.49, 13.64], [1.52, 6.13, 5.45], [10.49, 0.47, 5.03], [10.46, 8.57, 3.65], [4.81, 8.06, 4.68], [8.12, 0.22, 12.94], [7.95, 7.53, 9.17], [7.72, 2.68, 3.33], [7.07, 4.89, 14.14], [11.24, 7.19, 11.28], [13.9, 0.38, 6.47], [10.24, 4.34, 9.24], [2.99, 8.8, 13.0], [10.57, 5.51, 1.06], [10.36, 11.43, 5.58], [13.56, 11.39, 7.64]]}}, "density": {"method": "The volume that VASP's r²SCAN+rVV10 gave after the learned potential's quench.", "known_error": "It was about 4% under the measured density in 32 chalcogenide glasses and films.", "g_per_cm3": 4.52}, "thermal_conductivity": {"method": "Calculated by the harmonic theory of Allen and Feldman, in r²SCAN+rVV10 without spin, by our plane-wave PAW DFT code. That relaxed the cell's atoms again at its volume, to 0.003 eV/Å, and found its force constants by perturbation theory, at 300 eV and Γ. They were interpolated to 4×4×4 wavevectors. The long-ranged forces of the Born charges are left out in this cell, where the filled and empty levels at that k-point, which may be a defect's, lie within 0.5 eV, and the levels there are smeared by 0.05 eV. A mode's diffusivity sums its couplings to the others by the heat flux, and we gave that sum's delta function a Gaussian's standard deviation of 0.43 meV, which is four spacings of the lower half of the modes. The modes have Bose–Einstein statistics, and the structure is frozen at every temperature. Anharmonicity, the long free paths of sound waves, any electrons' heat and a film's interfaces are left out.", "known_error": "It usually reads low, and it failed its check on changes. For about 35 chalcogenide glasses and films at room temperature, it gave a median of about 0.75 of the measured value, and 0.6 to 1.15 for eight in ten. Most bulk selenides read about 0.7, as did Ge₂Sb₂Te₅, the best-measured film, while one laboratory's films and two Te-rich glasses mostly read high. It followed the changes among bulk Ge–Ga–Se glasses, but among like tellurides it did worse than assuming none. Other temperatures are unchecked, and many such glasses soften or crystallise below 600 K.", "at_300_k_w_per_m_k": 0.154, "along_x_y_and_z_at_300_k_w_per_m_k": [0.164, 0.143, 0.154], "by_temperature_w_per_m_k": {"100 K": 0.138, "150 K": 0.147, "200 K": 0.151, "250 K": 0.152, "300 K": 0.154, "400 K": 0.155, "500 K": 0.155, "600 K": 0.155}}, "run_times": ["r²SCAN+rVV10 relaxation, perturbation theory and Allen–Feldman sums in our DFT code (104 atoms): 849 s on 16 vCPUs (AMD EPYC)."]}